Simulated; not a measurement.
{"series": "Core levels of the products of the adsorption of MoF6 on the close-packed faces of bare metals", "what_changes": "the metal", "about": "These values are gathered from the members' own records, and the series may have further members that aren't given here. A pair of members is compared in the methods that have both. The methods disagree on it if two put it in opposite orders, each by more than any stated margin, and it's otherwise too close to tell if one is within that margin. Signs are counted likewise. A percentage is null where the mean size is within the margin. Agreement between methods doesn't show that they're right.", "quantities": [{"quantity": "Mo 3d5/2 binding energy from the Fermi level, in eV", "methods_and_checks": ["Plane-wave PAW DFT in VASP 6.6.1, as the difference of total energies with and without a core hole, corrected on a surface for the hole's periodic images. Each functional takes the same structure, which r²SCAN+rVV10 in our DFT code relaxed, mostly from a learned potential's proposal. Each element's binding energies are tied to one measured line, so the functionals' agreement on their size shows little, and it's their changes between members that test them. The runs have a frozen core, and on our test molecules r²SCAN's 2p shifts of Al, Si, P and S were on average 6 to 7% larger than all-electron PySCF's, by up to 0.6 eV, and some metals' were off by as large a share or more. A small shift whose initial- and final-state parts nearly cancel can be off by a larger one. A member with unlike atoms of an element gives the sort that its note names. Unless the quantity names an element, that atom can be of another element from one member to the next, as the one that binds comes first. Outside metals each face has its own zero, its vacuum level, so a change of binding energy between faces includes that of their potentials, and spectra wouldn't show it as it stands. Members can differ in their site and coverage, and their own records have the known errors."], "members": [{"member": "bare Al(111)", "note": "3d5/2 of Mo in F4Mo, bonded to 4 F, and to Al of the surface; its sort is unchecked against measurements", "r²SCAN": 228.49, "RPBE": 228.41, "PBEsol": 228.4}, {"member": "bare Co(0001)", "note": "3d5/2 of Mo in F5Mo, bonded to 5 F, and to Co of the surface; its own record has a doubt; its sort is unchecked against measurements", "r²SCAN": 229.71, "RPBE": 229.76, "PBEsol": 229.85}, {"member": "bare Mo(110)", "note": "3d5/2 of Mo in F4Mo, bonded to 4 F, and to Mo of the surface; its sort is unchecked against measurements", "r²SCAN": 228.96, "RPBE": 228.88, "PBEsol": 228.9}, {"member": "bare Ta(110)", "note": "3d5/2 of Mo in F4Mo, bonded to 4 F, and to 2 Ta of the surface; its sort is unchecked against measurements", "r²SCAN": 228.21, "RPBE": 228.2, "PBEsol": 228.23}, {"member": "bare W(110)", "note": "3d5/2 of Mo in F4Mo, bonded to 4 F, and to W of the surface; its sort is unchecked against measurements", "r²SCAN": 228.73, "RPBE": 228.77, "PBEsol": 228.82}], "agreement": {"margin": 0.1, "all methods": {"on_each_member's_sign": {"agree": 5, "disagree": 0}, "on_each_pair's_order": {"agree": 9, "disagree": 0, "too_close_to_tell": 1}}, "RPBE against r²SCAN": {"on_each_member's_sign": {"agree": 5, "disagree": 0}, "on_each_pair's_order": {"agree": 10, "disagree": 0}, "mean_difference": -0.016, "mean_absolute_difference_as_percent_of_the_mean_size": 0.0, "mean_absolute_difference_in_changes_between_members_as_percent_of_their_mean_size": 11.0}, "PBEsol against r²SCAN": {"on_each_member's_sign": {"agree": 5, "disagree": 0}, "on_each_pair's_order": {"agree": 9, "disagree": 0, "too_close_to_tell": 1}, "mean_difference": 0.02, "mean_absolute_difference_as_percent_of_the_mean_size": 0.0, "mean_absolute_difference_in_changes_between_members_as_percent_of_their_mean_size": 17.6}}}, {"quantity": "shift from free MoF6's Mo bonded to 6 F, in eV", "methods_and_checks": ["Plane-wave PAW DFT in VASP 6.6.1, as the difference of total energies with and without a core hole, corrected on a surface for the hole's periodic images. Each functional takes the same structure, which r²SCAN+rVV10 in our DFT code relaxed, mostly from a learned potential's proposal. Each element's binding energies are tied to one measured line, so the functionals' agreement on their size shows little, and it's their changes between members that test them. The runs have a frozen core, and on our test molecules r²SCAN's 2p shifts of Al, Si, P and S were on average 6 to 7% larger than all-electron PySCF's, by up to 0.6 eV, and some metals' were off by as large a share or more. A small shift whose initial- and final-state parts nearly cancel can be off by a larger one. A member with unlike atoms of an element gives the sort that its note names. Unless the quantity names an element, that atom can be of another element from one member to the next, as the one that binds comes first. Outside metals each face has its own zero, its vacuum level, so a change of binding energy between faces includes that of their potentials, and spectra wouldn't show it as it stands. Members can differ in their site and coverage, and their own records have the known errors."], "members": [{"member": "bare Al(111)", "note": "3d5/2 of Mo in F4Mo, bonded to 4 F, and to Al of the surface; counted from free MoF6's Mo bonded to 6 F; its sort is unchecked against measurements", "r²SCAN": -11.12, "RPBE": -10.54, "PBEsol": -10.41}, {"member": "bare Co(0001)", "note": "3d5/2 of Mo in F5Mo, bonded to 5 F, and to Co of the surface; counted from free MoF6's Mo bonded to 6 F; its own record has a doubt; its sort is unchecked against measurements", "r²SCAN": -8.95, "RPBE": -8.37, "PBEsol": -7.96}, {"member": "bare Mo(110)", "note": "3d5/2 of Mo in F4Mo, bonded to 4 F, and to Mo of the surface; counted from free MoF6's Mo bonded to 6 F; its sort is unchecked against measurements", "r²SCAN": -10.08, "RPBE": -9.6, "PBEsol": -9.27}, {"member": "bare Ta(110)", "note": "3d5/2 of Mo in F4Mo, bonded to 4 F, and to 2 Ta of the surface; counted from free MoF6's Mo bonded to 6 F; its sort is unchecked against measurements", "r²SCAN": -10.57, "RPBE": -10.06, "PBEsol": -9.8}, {"member": "bare W(110)", "note": "3d5/2 of Mo in F4Mo, bonded to 4 F, and to W of the surface; counted from free MoF6's Mo bonded to 6 F; its sort is unchecked against measurements", "r²SCAN": -10.03, "RPBE": -9.47, "PBEsol": -9.18}], "agreement": {"margin": 0.1, "all methods": {"on_each_member's_sign": {"agree": 5, "disagree": 0}, "on_each_pair's_order": {"agree": 9, "disagree": 0, "too_close_to_tell": 1}}, "RPBE against r²SCAN": {"on_each_member's_sign": {"agree": 5, "disagree": 0}, "on_each_pair's_order": {"agree": 9, "disagree": 0, "too_close_to_tell": 1}, "mean_difference": 0.542, "mean_absolute_difference_as_percent_of_the_mean_size": 5.3, "mean_absolute_difference_in_changes_between_members_as_percent_of_their_mean_size": 5.5}, "PBEsol against r²SCAN": {"on_each_member's_sign": {"agree": 5, "disagree": 0}, "on_each_pair's_order": {"agree": 9, "disagree": 0, "too_close_to_tell": 1}, "mean_difference": 0.826, "mean_absolute_difference_as_percent_of_the_mean_size": 8.1, "mean_absolute_difference_in_changes_between_members_as_percent_of_their_mean_size": 13.1}}}, {"quantity": "F 1s binding energy from the Fermi level, in eV", "methods_and_checks": ["Plane-wave PAW DFT in VASP 6.6.1, as the difference of total energies with and without a core hole, corrected on a surface for the hole's periodic images. Each functional takes the same structure, which r²SCAN+rVV10 in our DFT code relaxed, mostly from a learned potential's proposal. Each element's binding energies are tied to one measured line, so the functionals' agreement on their size shows little, and it's their changes between members that test them. The runs have a frozen core, and on our test molecules r²SCAN's 2p shifts of Al, Si, P and S were on average 6 to 7% larger than all-electron PySCF's, by up to 0.6 eV, and some metals' were off by as large a share or more. A small shift whose initial- and final-state parts nearly cancel can be off by a larger one. A member with unlike atoms of an element gives the sort that its note names. Unless the quantity names an element, that atom can be of another element from one member to the next, as the one that binds comes first. Outside metals each face has its own zero, its vacuum level, so a change of binding energy between faces includes that of their potentials, and spectra wouldn't show it as it stands. Members can differ in their site and coverage, and their own records have the known errors."], "members": [{"member": "bare Al(111)", "note": "1s of F in F4Mo, bonded to Mo, and to Al of the surface; its sort is unchecked against measurements", "r²SCAN": 685.12, "RPBE": 685.03, "PBEsol": 685.17}, {"member": "bare Co(0001)", "note": "1s of F, bonded to 3 Co of the surface; its sort is unchecked against measurements", "r²SCAN": 683.67, "RPBE": 683.59, "PBEsol": 683.72}, {"member": "bare Mo(110)", "note": "1s of F, bonded to 3 Mo of the surface; its sort is unchecked against measurements", "r²SCAN": 684.65, "RPBE": 684.6, "PBEsol": 684.73}, {"member": "bare Ta(110)", "note": "1s of F, bonded to 3 Ta of the surface; its sort is unchecked against measurements", "r²SCAN": 685.29, "RPBE": 685.24, "PBEsol": 685.36}, {"member": "bare W(110)", "note": "1s of F, bonded to 3 W of the surface; its sort is unchecked against measurements", "r²SCAN": 684.8, "RPBE": 684.82, "PBEsol": 684.93}], "agreement": {"margin": 0.1, "all methods": {"on_each_member's_sign": {"agree": 5, "disagree": 0}, "on_each_pair's_order": {"agree": 10, "disagree": 0}}, "RPBE against r²SCAN": {"on_each_member's_sign": {"agree": 5, "disagree": 0}, "on_each_pair's_order": {"agree": 10, "disagree": 0}, "mean_difference": -0.05, "mean_absolute_difference_as_percent_of_the_mean_size": 0.0, "mean_absolute_difference_in_changes_between_members_as_percent_of_their_mean_size": 6.7}, "PBEsol against r²SCAN": {"on_each_member's_sign": {"agree": 5, "disagree": 0}, "on_each_pair's_order": {"agree": 10, "disagree": 0}, "mean_difference": 0.076, "mean_absolute_difference_as_percent_of_the_mean_size": 0.0, "mean_absolute_difference_in_changes_between_members_as_percent_of_their_mean_size": 5.1}}}, {"quantity": "shift from free MoF6's F bonded to Mo, in eV", "methods_and_checks": ["Plane-wave PAW DFT in VASP 6.6.1, as the difference of total energies with and without a core hole, corrected on a surface for the hole's periodic images. Each functional takes the same structure, which r²SCAN+rVV10 in our DFT code relaxed, mostly from a learned potential's proposal. Each element's binding energies are tied to one measured line, so the functionals' agreement on their size shows little, and it's their changes between members that test them. The runs have a frozen core, and on our test molecules r²SCAN's 2p shifts of Al, Si, P and S were on average 6 to 7% larger than all-electron PySCF's, by up to 0.6 eV, and some metals' were off by as large a share or more. A small shift whose initial- and final-state parts nearly cancel can be off by a larger one. A member with unlike atoms of an element gives the sort that its note names. Unless the quantity names an element, that atom can be of another element from one member to the next, as the one that binds comes first. Outside metals each face has its own zero, its vacuum level, so a change of binding energy between faces includes that of their potentials, and spectra wouldn't show it as it stands. Members can differ in their site and coverage, and their own records have the known errors."], "members": [{"member": "bare Al(111)", "note": "1s of F in F4Mo, bonded to Mo, and to Al of the surface; counted from free MoF6's F bonded to Mo; its sort is unchecked against measurements", "r²SCAN": -3.95, "RPBE": -3.89, "PBEsol": -3.83}, {"member": "bare Co(0001)", "note": "1s of F, bonded to 3 Co of the surface; counted from free MoF6's F bonded to Mo; its sort is unchecked against measurements", "r²SCAN": -4.46, "RPBE": -4.51, "PBEsol": -4.27}, {"member": "bare Mo(110)", "note": "1s of F, bonded to 3 Mo of the surface; counted from free MoF6's F bonded to Mo; its sort is unchecked against measurements", "r²SCAN": -3.86, "RPBE": -3.83, "PBEsol": -3.63}, {"member": "bare Ta(110)", "note": "1s of F, bonded to 3 Ta of the surface; counted from free MoF6's F bonded to Mo; its sort is unchecked against measurements", "r²SCAN": -2.97, "RPBE": -2.98, "PBEsol": -2.85}, {"member": "bare W(110)", "note": "1s of F, bonded to 3 W of the surface; counted from free MoF6's F bonded to Mo; its sort is unchecked against measurements", "r²SCAN": -3.43, "RPBE": -3.38, "PBEsol": -3.25}], "agreement": {"margin": 0.1, "all methods": {"on_each_member's_sign": {"agree": 5, "disagree": 0}, "on_each_pair's_order": {"agree": 9, "disagree": 0, "too_close_to_tell": 1}}, "RPBE against r²SCAN": {"on_each_member's_sign": {"agree": 5, "disagree": 0}, "on_each_pair's_order": {"agree": 9, "disagree": 0, "too_close_to_tell": 1}, "mean_difference": 0.016, "mean_absolute_difference_as_percent_of_the_mean_size": 1.1, "mean_absolute_difference_in_changes_between_members_as_percent_of_their_mean_size": 8.0}, "PBEsol against r²SCAN": {"on_each_member's_sign": {"agree": 5, "disagree": 0}, "on_each_pair's_order": {"agree": 9, "disagree": 0, "too_close_to_tell": 1}, "mean_difference": 0.168, "mean_absolute_difference_as_percent_of_the_mean_size": 4.5, "mean_absolute_difference_in_changes_between_members_as_percent_of_their_mean_size": 8.3}}}, {"quantity": "shift from the substrate's own line, of a surface atom that the species has changed, in eV", "methods_and_checks": ["Plane-wave PAW DFT in VASP 6.6.1, as the difference of total energies with and without a core hole, corrected on a surface for the hole's periodic images. Each functional takes the same structure, which r²SCAN+rVV10 in our DFT code relaxed, mostly from a learned potential's proposal. Each element's binding energies are tied to one measured line, so the functionals' agreement on their size shows little, and it's their changes between members that test them. The runs have a frozen core, and on our test molecules r²SCAN's 2p shifts of Al, Si, P and S were on average 6 to 7% larger than all-electron PySCF's, by up to 0.6 eV, and some metals' were off by as large a share or more. A small shift whose initial- and final-state parts nearly cancel can be off by a larger one. A member with unlike atoms of an element gives the sort that its note names. Unless the quantity names an element, that atom can be of another element from one member to the next, as the one that binds comes first. Outside metals each face has its own zero, its vacuum level, so a change of binding energy between faces includes that of their potentials, and spectra wouldn't show it as it stands. Members can differ in their site and coverage, and their own records have the known errors."], "members": [{"member": "bare Al(111)", "note": "2p3/2 of surface Al bonded to 6 Al, and to F of the species; the mean of 1 at 0.22 and 2 at 0.63 in r²SCAN; its sort is unchecked against measurements", "r²SCAN": 0.5, "RPBE": 0.51, "PBEsol": 0.5}, {"member": "bare Co(0001)", "note": "2p3/2 of surface Co bonded to 9 Co, and to F of the species; its own record has a doubt; its sort is unchecked against measurements", "r²SCAN": -0.18, "RPBE": -0.23, "PBEsol": -0.23}, {"member": "bare Mo(110)", "note": "3d5/2 of surface Mo bonded to 10 Mo, and to F of the species; its sort is unchecked against measurements", "r²SCAN": -0.11, "RPBE": -0.13, "PBEsol": -0.11}, {"member": "bare Ta(110)", "note": "4f7/2 of surface Ta bonded to 10 Ta, and to 2 F of the species; its sort is unchecked against measurements", "r²SCAN": 1.22, "RPBE": 1.15, "PBEsol": 1.15}, {"member": "bare W(110)", "note": "4f7/2 of surface W bonded to 10 W, and to F of the species; its sort is unchecked against measurements", "r²SCAN": 0.02, "RPBE": 0.03, "PBEsol": 0.03}], "agreement": {"margin": 0.1, "all methods": {"on_each_member's_sign": {"agree": 4, "disagree": 0, "too_close_to_tell": 1}, "on_each_pair's_order": {"agree": 9, "disagree": 0, "too_close_to_tell": 1}}, "RPBE against r²SCAN": {"on_each_member's_sign": {"agree": 4, "disagree": 0, "too_close_to_tell": 1}, "on_each_pair's_order": {"agree": 9, "disagree": 0, "too_close_to_tell": 1}, "mean_difference": -0.024, "mean_absolute_difference_as_percent_of_the_mean_size": 7.9, "mean_absolute_difference_in_changes_between_members_as_percent_of_their_mean_size": 6.5}, "PBEsol against r²SCAN": {"on_each_member's_sign": {"agree": 4, "disagree": 0, "too_close_to_tell": 1}, "on_each_pair's_order": {"agree": 9, "disagree": 0, "too_close_to_tell": 1}, "mean_difference": -0.022, "mean_absolute_difference_as_percent_of_the_mean_size": 6.4, "mean_absolute_difference_in_changes_between_members_as_percent_of_their_mean_size": 6.2}}}]}